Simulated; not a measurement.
{"material": "Pm-3m Ni₃Si(110) on I-42m V₃S(101)", "family": "joints between two conductors", "design": {"substrate": "V3S", "film": "Ni3Si", "fit": 1}, "method": "One abrupt interface between two stoichiometric slabs in vacuum, at 0 K, with the film strained to the substrate. Indices are on the axes of each space group's standard setting. Each crystal was relaxed beforehand in r²SCAN+rVV10 in VASP. The learned potential PET-MAD ranked its faces and endings, and with D3 chose the arrangement, and but for magnetic metals and some other magnets set the film's thinning and inner displacements and each slab's far face, which DFT holds as they are. r²SCAN+rVV10 in our DFT code (PAW, 480 eV, dipole correction) relaxed up to 6 Å on each side of the interface, and the same atoms of each slab alone, for up to three pairs of endings. The values are those of the pair whose joined cell has the lowest energy in that DFT, once their unlike far faces are allowed for. The joined cells have the same atoms, and what one far face costs more than another is taken from single points of the same method, on slabs as wide as one repeat of the ending, which have those far faces, as the potential relaxed them, under the same top. A pair whose interface has other shares of the elements can't be compared in that way. It is placed by its work of separation less the cost of its two cuts, which is the potential's with the bare slabs' gain in DFT taken off, against a pair that differs from it in nothing else, and where two do, against the one that puts it further forward.", "check_against_measurements": {"summary": "The works were compared with published values for 30 pairs. The 6 pairs of solid elements, whose values rest on estimated surface energies, were 0.27 J/m² off (root mean square), but the 24 of a metal on a carbide, nitride or boride, mostly measured as liquid drops and then raised by 28% (the median by which the solid metals' calculated surface energies exceed their liquids' measured surface tensions), were 1.3 J/m² too high on average, and their differences hardly beat predicting none (1.15 against 1.26 J/m²). The work functions of 41 faces, nearly all of elements, were 0.31 eV off, and 0.11 eV too low on average. Works between other compounds, and the distance, are unchecked. About a fifth of the library was added after this comparison: most of its magnets, ordered alloys and semimetals, every crystal of over 24 atoms, and those with Pr, Nd or a noble gas.", "properties": {"work of separation": {"bar": "missed, with an error in a change of 1.18 J/m², against a bar of 0.45 and 1.44 for predicting no change", "least_change_taken_as_resolved": "1.45 J/m²"}, "contact potential": {"bar": "missed, with an error in a change of 0.41 eV, against a bar of 0.30 and 0.82 for predicting no change", "least_change_taken_as_resolved": "0.45 eV"}}}, "warnings": ["Nothing tests how far the two crystals would react in time, or whether this interface could be grown. Other faces, endings or oxygen contents can give very different values."], "caution": "Some of these results are doubtful; see the notes after them.", "substrate": {"formula": "V3S", "space_group": "I-42m", "lattice_lengths_A": [9.382, 9.382, 4.521], "face": "(101)", "cells_in_the_ending": 1, "outer_planes_before_relaxing": "V₂, VS₂ at 0.6 Å, V at 0.9 Å, V₂ at 1.3 Å", "on_the_relaxed_bare_face": "each element's outermost atom lies at a depth of 0.0 Å for V and 0.1 Å for S", "bare_work_function_eV": 3.96}, "film": {"formula": "Ni3Si", "space_group": "Pm-3m", "lattice_lengths_A": [3.458, 3.458, 3.458], "face": "(110)", "cells_in_the_ending": 1, "outer_planes_before_relaxing": "Ni₂, NiSi at 1.2 Å, Ni₂ at 2.4 Å", "on_the_relaxed_bare_face": "each element's outermost atom lies at a depth of 0.0 Å for Ni and 1.1 Å for Si", "note": "The lattice lengths are the unstrained crystal's, and the bare levels the strained film's.", "bare_work_function_eV": 4.62}, "fit": "6 cells of Ni₃Si(110) on 2 of V₃S(101), with [1-10] along [010], in 97.7 Å² and 216 atoms; the film is strained by +0.4% and −4.1% in the plane and +1.2% along its normal", "values": {"work_of_separation_J_per_m2": 4.35, "shortest_distance_across_A": 2.09, "contact_potential_eV": 0.66}, "standard_errors": {}, "definitions": {"work_of_separation_J_per_m2": "The energy to part the interface into two relaxed slabs, with the film still strained.", "shortest_distance_across_A": "The shortest distance between an atom of the substrate and one of the film.", "contact_potential_eV": "The film's work function less the substrate's, on the bare faces that join."}, "search": ["the learned potential PET-MAD, with D3's dispersion, relaxed 64 placings of 6 pairs of endings, and has a work of separation of 4.65 J/m² for this one", "V₃S ends, before relaxing and in one cell of its face, in V₂, VS₂ at 0.6 Å, V at 0.9 Å, V₂ at 1.3 Å", "Ni₃Si ends, before relaxing and in one cell of its face, in Ni₂, NiSi at 1.2 Å, Ni₂ at 2.4 Å"], "other_endings": null, "bonding": "shortest distance across 2.09 Å (Ni–S, the film's atom first); contacts within 1.17 times their covalent radii and 0.7 Å of both atoms' shortest: Ni–S 7.2 per nm² at 2.09–2.34 Å, Ni–V 43.0 per nm² at 2.25–3.01 Å, Si–V 4.1 per nm² at 2.66–2.75 Å", "structure": {"cell_A": [[-6.28, 6.971, 0.0], [-7.738, -6.971, 0.0], [0.0, 0.0, 38.4]], "symbols": "S V V V V V V S V V V S S V V V S V V V V V V S V V V S S V V V S V V V V V V S V V V S S V V V S V V V V V V S V V V S S V V V S V V V V V V S V V V S S V V V S V V V V V V S V V V S S V V V Ni Si Ni Ni Ni Si Ni Ni Ni Si Ni Ni Ni Si Ni Ni Ni Si Ni Ni Ni Si Ni Ni Ni Si Ni Ni Ni Si Ni Ni Ni Si Ni Ni Ni Si Ni Ni Ni Si Ni Ni Ni Si Ni Ni Ni Si Ni Ni Ni Si Ni Ni Ni Si Ni Ni Ni Si Ni Ni Ni Si Ni Ni Ni Si Ni Ni Ni Si Ni Ni Ni Si Ni Ni Ni Si Ni Ni Ni Si Ni Ni Ni Si Ni Ni Ni Si Ni Ni Ni Si Ni Ni Ni Si Ni Ni Ni Si Ni Ni Ni Si Ni Ni Ni Si Ni Ni Ni Si Ni Ni", "substrate_atoms": 96, "positions_from_the_learned_potential_A": [[-7.51, -0.84, 7.24], [-8.77, -2.96, 7.78], [-9.65, 0.11, 8.14], [-8.06, -5.43, 8.17], [-12.42, -0.55, 8.34], [-5.49, 4.01, 8.33], [-2.87, 2.6, 8.76], [-5.05, 1.72, 8.68], [-10.67, -2.12, 9.46], [-8.09, -0.99, 9.56], [-8.21, -3.62, 9.99], [-1.51, 1.27, 10.14], [-5.14, 5.29, 10.24], [-3.7, 0.55, 10.34], [-6.26, 0.68, 10.67], [-4.86, 3.05, 10.78], [-9.22, -2.06, 11.35], [-2.58, 2.83, 11.57], [-11.38, -1.46, 11.98], [-1.84, 0.17, 12.18], [-6.3, 5.13, 12.21], [-7.71, -4.41, 12.37], [-4.44, 1.16, 12.77], [-6.63, 0.34, 13.03], [-4.44, 3.47, 13.51], [-9.59, -2.35, 13.63], [-1.88, 1.95, 14.14], [-9.97, -0.04, 14.2], [-7.37, -3.02, 14.2], [-12.15, -0.85, 14.3], [-7.76, -0.74, 14.81], [-6.33, 1.69, 14.98], [-10.82, -3.41, 15.34], [-4.0, 1.44, 15.74], [-5.24, 4.21, 16.17], [-10.39, -1.25, 16.16], [-8.65, -3.33, 16.18], [-1.33, 0.96, 17.03], [-12.89, -0.08, 16.58], [-7.79, -1.36, 17.07], [-5.97, 1.98, 17.74], [-3.4, 3.2, 17.63], [-3.7, 0.87, 18.47], [-11.83, -1.51, 17.97], [-8.88, -4.19, 18.36], [-6.31, 4.15, 18.7], [-9.52, -1.88, 18.55], [-12.76, 0.47, 19.1], [-6.78, 6.13, 7.24], [-8.04, 4.01, 7.78], [-2.64, 0.11, 8.14], [-7.33, 1.54, 8.17], [-5.41, -0.55, 8.34], [-6.21, -2.96, 8.33], [-9.88, 2.6, 8.76], [-12.06, 1.72, 8.68], [-3.66, -2.12, 9.46], [-7.36, 5.98, 9.56], [-7.48, 3.35, 9.99], [-8.52, 1.27, 10.14], [-5.86, -1.68, 10.24], [-10.71, 0.55, 10.34], [-6.98, -6.29, 10.67], [-5.59, -3.92, 10.78], [-8.49, 4.92, 11.35], [-9.59, 2.83, 11.57], [-4.37, -1.46, 11.98], [-8.85, 0.17, 12.18], [-7.02, -1.84, 12.21], [-6.98, 2.57, 12.37], [-11.45, 1.16, 12.77], [-7.36, -6.63, 13.03], [-5.17, -3.5, 13.51], [-8.83, 4.63, 13.63], [-8.9, 2.02, 14.1], [-3.02, -0.07, 14.18], [-6.62, 3.92, 14.22], [-5.16, -0.92, 14.41], [-7.06, 6.24, 14.76], [-7.14, -5.23, 14.92], [-3.79, -3.27, 15.36], [-11.05, 1.55, 15.59], [-6.0, -2.78, 16.1], [-3.12, -1.13, 16.27], [-7.84, 3.57, 16.21], [-8.48, 0.93, 16.57], [-5.8, -0.15, 16.97], [-7.11, 5.63, 16.99], [-6.52, -4.64, 17.55], [-10.34, 3.27, 17.63], [-10.57, 0.64, 17.94], [-4.26, -1.43, 18.14], [-8.26, 2.56, 18.28], [-6.23, -2.17, 18.87], [-1.99, -1.01, 18.88], [-7.93, 0.11, 18.89], [-7.2, -5.62, 31.16], [-8.77, -3.88, 31.05], [-3.1, 2.8, 30.01], [-1.54, 1.06, 30.01], [-8.77, -3.88, 28.7], [-7.19, -5.62, 28.75], [-1.53, 1.05, 27.51], [-3.1, 2.8, 27.51], [-7.19, -5.62, 26.28], [-8.76, -3.88, 26.28], [-3.1, 2.79, 25.05], [-1.52, 1.04, 25.03], [-8.78, -3.9, 23.84], [-7.19, -5.61, 23.84], [-1.58, 1.06, 22.52], [-3.21, 2.76, 22.54], [-7.16, -5.72, 21.44], [-8.8, -3.9, 21.55], [-2.8, 2.87, 20.05], [-1.31, 0.99, 19.88], [-10.34, -2.14, 31.16], [-11.91, -0.39, 31.05], [-6.24, 6.28, 30.01], [-4.67, 4.55, 30.01], [-11.91, -0.4, 28.7], [-10.33, -2.14, 28.75], [-4.67, 4.54, 27.51], [-6.24, 6.29, 27.51], [-10.33, -2.14, 26.28], [-11.9, -0.4, 26.28], [-6.23, 6.26, 25.11], [-4.66, 4.52, 25.01], [-11.92, -0.4, 23.83], [-10.36, -2.15, 23.85], [-4.77, 4.51, 22.46], [-6.31, 6.29, 22.74], [-10.27, -2.14, 21.5], [-11.92, -0.42, 21.5], [-6.25, 6.03, 20.4], [-11.99, -2.18, 19.94], [-2.04, -0.97, 31.16], [-3.61, 0.77, 31.05], [-5.68, 0.48, 30.01], [-4.11, -1.26, 30.01], [-3.61, 0.77, 28.7], [-2.03, -0.98, 28.75], [-4.11, -1.27, 27.51], [-5.68, 0.48, 27.51], [-2.04, -0.98, 26.28], [-3.61, 0.77, 26.28], [-5.69, 0.5, 25.0], [-4.13, -1.25, 25.08], [-3.6, 0.77, 23.83], [-2.05, -0.99, 23.86], [-4.06, -1.25, 22.66], [-5.54, 0.56, 22.39], [-2.05, -0.99, 21.38], [-3.51, 0.84, 21.15], [-5.76, 0.39, 19.86], [-4.1, -1.23, 20.23], [-5.18, 2.51, 31.16], [-6.75, 4.25, 31.05], [-8.82, 3.96, 30.01], [-7.25, 2.22, 30.01], [-6.75, 4.25, 28.7], [-5.17, 2.51, 28.75], [-7.25, 2.22, 27.51], [-8.82, 3.96, 27.51], [-5.18, 2.51, 26.28], [-6.75, 4.25, 26.28], [-8.84, 3.97, 25.04], [-7.26, 2.23, 25.06], [-6.76, 4.23, 23.83], [-5.18, 2.51, 23.81], [-7.17, 2.21, 22.58], [-8.82, 3.92, 22.54], [-5.06, 2.58, 20.83], [-6.8, 4.11, 21.35], [-8.9, 3.87, 20.04], [-7.26, 2.16, 20.12], [-4.62, -3.3, 31.16], [-6.19, -1.56, 31.05], [-8.26, -1.85, 30.01], [-6.69, -3.59, 30.01], [-6.19, -1.56, 28.7], [-4.61, -3.3, 28.75], [-6.69, -3.59, 27.51], [-8.26, -1.85, 27.51], [-4.62, -3.3, 26.28], [-6.19, -1.56, 26.28], [-8.24, -1.86, 25.11], [-6.67, -3.59, 25.01], [-6.16, -1.53, 23.8], [-4.62, -3.29, 23.81], [-6.74, -3.56, 22.49], [-8.26, -1.79, 22.76], [-4.67, -3.22, 21.39], [-6.14, -1.47, 21.4], [-8.15, -1.9, 20.44], [-7.29, -4.06, 19.82], [-7.76, 0.19, 31.16], [-9.33, 1.93, 31.05], [-11.4, 1.64, 30.01], [-9.83, -0.1, 30.01], [-9.33, 1.93, 28.7], [-7.75, 0.19, 28.75], [-9.83, -0.11, 27.51], [-11.4, 1.64, 27.51], [-7.76, 0.18, 26.28], [-9.32, 1.93, 26.28], [-11.39, 1.64, 25.04], [-9.82, -0.11, 25.06], [-9.31, 1.94, 23.81], [-7.73, 0.21, 23.86], [-9.84, -0.08, 22.65], [-11.39, 1.68, 22.54], [-7.79, 0.22, 21.41], [-9.37, 1.92, 21.34], [-11.25, 2.16, 19.76], [-10.05, -0.04, 20.22]], "relaxed_positions_A": [[-7.51, -0.84, 7.24], [-8.77, -2.96, 7.78], [-9.65, 0.11, 8.14], [-8.06, -5.43, 8.17], [-12.42, -0.55, 8.34], [-5.49, 4.01, 8.33], [-2.87, 2.6, 8.76], [-5.05, 1.72, 8.68], [-10.67, -2.12, 9.46], [-8.09, -0.99, 9.56], [-8.21, -3.62, 9.99], [-1.51, 1.27, 10.14], [-5.14, 5.29, 10.24], [-3.7, 0.55, 10.34], [-6.26, 0.68, 10.67], [-4.86, 3.05, 10.78], [-9.22, -2.06, 11.35], [-2.58, 2.83, 11.57], [-11.38, -1.46, 11.98], [-1.84, 0.17, 12.18], [-6.3, 5.13, 12.21], [-7.71, -4.41, 12.37], [-4.44, 1.16, 12.77], [-6.63, 0.34, 13.03], [-4.44, 3.47, 13.51], [-9.58, -2.33, 13.65], [-1.88, 1.98, 14.16], [-9.97, -0.0, 14.2], [-7.37, -3.03, 14.21], [-12.13, -0.85, 14.32], [-7.78, -0.73, 14.81], [-6.33, 1.69, 14.98], [-10.83, -3.38, 15.34], [-3.99, 1.47, 15.75], [-5.26, 4.24, 16.13], [-10.35, -1.21, 16.16], [-8.66, -3.31, 16.21], [-1.35, 0.99, 17.0], [-12.87, -0.07, 16.6], [-7.8, -1.34, 17.07], [-5.94, 2.01, 17.74], [-3.44, 3.24, 17.65], [-3.67, 0.87, 18.49], [-11.78, -1.46, 17.99], [-8.94, -4.21, 18.38], [-6.28, 4.2, 18.71], [-9.51, -1.89, 18.59], [-12.75, 0.45, 19.17], [-6.78, 6.13, 7.24], [-8.04, 4.01, 7.78], [-2.64, 0.11, 8.14], [-7.33, 1.54, 8.17], [-5.41, -0.55, 8.34], [-6.21, -2.96, 8.33], [-9.88, 2.6, 8.76], [-12.06, 1.72, 8.68], [-3.66, -2.12, 9.46], [-7.36, 5.98, 9.56], [-7.48, 3.35, 9.99], [-8.52, 1.27, 10.14], [-5.86, -1.68, 10.24], [-10.71, 0.55, 10.34], [-6.98, -6.29, 10.67], [-5.59, -3.92, 10.78], [-8.49, 4.92, 11.35], [-9.59, 2.83, 11.57], [-4.37, -1.46, 11.98], [-8.85, 0.17, 12.18], [-7.02, -1.84, 12.21], [-6.98, 2.57, 12.37], [-11.45, 1.16, 12.77], [-7.36, -6.63, 13.03], [-5.17, -3.5, 13.51], [-8.82, 4.66, 13.65], [-8.92, 2.05, 14.12], [-3.02, -0.04, 14.18], [-6.62, 3.91, 14.21], [-5.16, -0.91, 14.42], [-7.07, 6.25, 14.77], [-7.11, -5.23, 14.91], [-3.81, -3.24, 15.37], [-11.04, 1.56, 15.62], [-6.0, -2.77, 16.1], [-3.13, -1.14, 16.27], [-7.84, 3.6, 16.21], [-8.48, 0.97, 16.61], [-5.8, -0.14, 16.96], [-7.11, 5.66, 16.99], [-6.53, -4.63, 17.58], [-10.33, 3.26, 17.67], [-10.53, 0.64, 18.01], [-4.26, -1.42, 18.16], [-8.23, 2.59, 18.29], [-6.25, -2.1, 18.88], [-1.96, -1.01, 18.91], [-7.86, 0.1, 18.92], [-7.19, -5.6, 31.23], [-8.76, -3.86, 31.12], [-3.1, 2.82, 30.08], [-1.53, 1.08, 30.08], [-8.76, -3.86, 28.77], [-7.19, -5.6, 28.82], [-1.52, 1.07, 27.58], [-3.1, 2.82, 27.58], [-7.19, -5.61, 26.35], [-8.76, -3.86, 26.35], [-3.09, 2.8, 25.11], [-1.5, 1.06, 25.08], [-8.78, -3.87, 23.88], [-7.18, -5.59, 23.91], [-1.57, 1.09, 22.56], [-3.22, 2.77, 22.59], [-7.14, -5.7, 21.47], [-8.8, -3.88, 21.58], [-2.81, 2.9, 20.07], [-1.33, 1.01, 19.93], [-10.33, -2.12, 31.23], [-11.9, -0.37, 31.12], [-6.24, 6.3, 30.08], [-4.67, 4.56, 30.08], [-11.9, -0.38, 28.77], [-10.33, -2.12, 28.82], [-4.66, 4.56, 27.58], [-6.24, 6.31, 27.58], [-10.33, -2.12, 26.35], [-11.9, -0.38, 26.35], [-6.22, 6.27, 25.17], [-4.66, 4.54, 25.07], [-11.91, -0.39, 23.88], [-10.35, -2.13, 23.92], [-4.77, 4.53, 22.5], [-6.31, 6.31, 22.79], [-10.26, -2.14, 21.56], [-11.9, -0.41, 21.56], [-6.25, 6.05, 20.44], [-11.97, -2.14, 19.96], [-2.03, -0.96, 31.23], [-3.6, 0.79, 31.12], [-5.68, 0.49, 30.08], [-4.11, -1.24, 30.08], [-3.6, 0.79, 28.77], [-2.03, -0.96, 28.82], [-4.1, -1.25, 27.58], [-5.68, 0.5, 27.58], [-2.03, -0.96, 26.35], [-3.6, 0.78, 26.35], [-5.69, 0.52, 25.05], [-4.13, -1.24, 25.14], [-3.58, 0.78, 23.89], [-2.05, -0.97, 23.93], [-4.05, -1.23, 22.69], [-5.51, 0.6, 22.43], [-2.05, -0.98, 21.41], [-3.51, 0.86, 21.18], [-5.72, 0.45, 19.91], [-4.09, -1.22, 20.25], [-5.17, 2.53, 31.23], [-6.74, 4.27, 31.12], [-8.82, 3.98, 30.08], [-7.25, 2.24, 30.08], [-6.74, 4.27, 28.77], [-5.17, 2.53, 28.82], [-7.24, 2.23, 27.58], [-8.82, 3.98, 27.58], [-5.17, 2.53, 26.35], [-6.74, 4.27, 26.35], [-8.84, 3.99, 25.09], [-7.26, 2.25, 25.12], [-6.76, 4.25, 23.88], [-5.17, 2.53, 23.88], [-7.17, 2.22, 22.62], [-8.82, 3.93, 22.58], [-5.05, 2.63, 20.88], [-6.81, 4.13, 21.41], [-8.89, 3.89, 20.07], [-7.23, 2.19, 20.13], [-4.61, -3.28, 31.23], [-6.18, -1.54, 31.12], [-8.26, -1.83, 30.08], [-6.69, -3.57, 30.08], [-6.18, -1.54, 28.77], [-4.61, -3.28, 28.82], [-6.68, -3.57, 27.58], [-8.26, -1.83, 27.58], [-4.61, -3.28, 26.35], [-6.18, -1.54, 26.35], [-8.23, -1.85, 25.17], [-6.67, -3.57, 25.06], [-6.15, -1.5, 23.84], [-4.62, -3.28, 23.87], [-6.74, -3.55, 22.53], [-8.25, -1.76, 22.8], [-4.67, -3.2, 21.42], [-6.13, -1.44, 21.45], [-8.15, -1.86, 20.47], [-7.31, -4.04, 19.82], [-7.75, 0.21, 31.23], [-9.32, 1.95, 31.12], [-11.39, 1.66, 30.08], [-9.83, -0.08, 30.08], [-9.32, 1.95, 28.77], [-7.75, 0.2, 28.82], [-9.82, -0.09, 27.58], [-11.4, 1.66, 27.58], [-7.75, 0.2, 26.35], [-9.32, 1.95, 26.35], [-11.38, 1.65, 25.1], [-9.82, -0.09, 25.12], [-9.31, 1.96, 23.86], [-7.73, 0.23, 23.92], [-9.83, -0.05, 22.69], [-11.38, 1.7, 22.6], [-7.76, 0.24, 21.44], [-9.36, 1.93, 21.37], [-11.26, 2.17, 19.79], [-10.01, -0.06, 20.27]], "largest_force_eV_per_A": 0.058}, "notes_on_the_results": {"warnings": ["The joined cell has rearranged, moving an atom of V in V₃S by 2.1 Å, and another search could end elsewhere.", "The pairs of endings don't all have the same shares of the elements at their interfaces. Between those that differ, the true order depends on the elements' chemical potentials, which the ranking leaves out.", "The comparison with measurements ranked the pairs of endings by their works of separation less the learned potential's costs of cutting their faces, and wasn't repeated with this ranking."], "why_null": "Values of other_endings that aren't known to be sound are left out."}, "run_times": ["structure search with the learned potential PET-MAD and D3 (216 atoms): 615 s on 16 vCPUs (Intel Xeon).", "r²SCAN+rVV10 relaxation of a slab in our DFT code, 7 runs (96 to 216 atoms): 53 to 983 s each on 16 vCPUs (AMD EPYC, Intel Xeon).", "r²SCAN+rVV10 single point of a slab in our DFT code, 3 runs (216 atoms): 361 to 531 s each on 60 vCPUs (AMD EPYC).", "r²SCAN+rVV10 single point of a slab in our DFT code, 4 runs (96 to 120 atoms): 68 to 369 s each on 16 vCPUs (AMD EPYC, Intel Xeon).", "r²SCAN+rVV10 single points of two or three slabs that differ in their far faces, for the ranking, in our DFT code (48 to 64 atoms): 377 s on 16 vCPUs (Intel Xeon)."]}